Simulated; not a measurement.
{"formula": "Mg3BN3", "space_group": "P6_3/mmc", "property": "vacancy", "of": {"defect": "B vacancy", "charge": 0}, "method": {"name": "r²SCAN supercell, relaxed in a fixed cell", "program": "dft", "known_error": "In 25 pure metals the vacancy's energy was 0.3 eV from the measured one on average and up to 1.1 eV off, and five vacancies other than O's in compounds with a gap were 0.2 to 1.1 eV too low; no alloy or metallic compound was checked, and of magnetic compounds only two oxides, whose O vacancies were 0.3 and 0.9 eV too high."}, "notes": ["It is in a supercell of 126 atoms that repeats every 10.6 Å.", "In the compound the chemical potential of B is at most its element's, and wherever it is lower, the vacancy costs less by as much.", "Only the neutral defect was calculated, though in a crystal with a gap a charged one may cost less.", "The remaining notes are on the crystal's structure and ground state.", "The gap in r²SCAN is typically 20 to 30% too narrow, by our tests."], "caution": "The crystal's structure or ground state is in some doubt; see the notes after the results.", "structure": {"cell": {"a": 3.535, "c": 16.006}, "sites": [["Mg", "2b", 0, 0, 0.25], ["Mg", "4f", "1/3", "2/3", 0.1227], ["B", "2a", 0, 0, 0], ["N", "2c", "1/3", "2/3", 0.25], ["N", "4e", 0, 0, 0.0837]], "relaxed_in": "r²SCAN", "starting_structure": "a measured one from the Crystallography Open Database"}, "values": {"formation_energy_with_its_atom_put_in_its_element_eV": 5.91, "the_same_with_no_atom_moved_eV": 8.14, "element_as": "α-rhombohedral B (space group R-3m)", "change_of_net_moment_muB": 1.0}, "ground_state": {"method": "r²SCAN", "program": "dft", "energy_above_hull_meV_per_atom": 16, "magnetic_order": "none"}, "notes_on_the_results": {"notes": ["Relaxing moves the nearest atoms: 2 N by 0.62 Å inwards. The distances that shorten by 0.4 Å or more, to under 3.6 Å, are 1 N–N from 2.68 to 1.44 Å and 6 Mg–N from 3.88 to 3.21 Å.", "The crystal's gap in r²SCAN is 1.83 eV, and the vacancy leaves 2.0 electrons in it, about 0.3 eV above the valence band, and 1.0 electrons in it, about 1.2 eV above the valence band, and 1.0 empty states in it, about 1.2 eV above the valence band.", "A learned potential (PET-OMat) gave DFT its first guess, and found no other low minimum by pushing the atoms around this vacancy. From the undistorted crystal, DFT reached the same energy. A further starting structure for DFT had a new bond between two of the vacancy's anions. That gave no clearly lower form.", "The remaining notes are on the crystal's structure and ground state.", "Only estimates put some other structures of this formula higher, so one may still be lower. They rest partly on a stored DFT result in the DFT code's r²SCAN+rVV10, shifted by a fit to the scale of the DFT code's r²SCAN, and partly on a structure that a learned potential relaxed, and DFT didn't."]}, "run_times": {"this_property": ["The learned potential PET-OMat, relaxations of a supercell with a vacancy (125 atoms, 1 defect position): 3.2 min on 16 vCPUs (AMD EPYC).", "r²SCAN relaxation in a fixed cell, 7 runs (2×2×2 k-mesh): from 35 s (125 atoms, 5 steps) to 64 s (125 atoms, 11 steps) on 16 vCPUs (AMD EPYC), summing to 5.5 min.", "r²SCAN single point, 8 runs (125 atoms, spin-polarised): from 37 s (2×2×2 k-mesh) to 63 s (18 k-points) on 16 vCPUs (AMD EPYC), summing to 6.0 min.", "r²SCAN single point, 2 runs (14 atoms): 6 s (72 k-points) and 7 s (162 k-points) on 4 vCPUs (AMD EPYC).", "Together these used 3.9 vCPU-hours.", "Its runs, timed or not, include those on the perfect crystal, but not any shared ones behind its element's energy."]}}